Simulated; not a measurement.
{"formula": "C7H8BrNO", "space_group": "P-1", "property": "spin–orbit splittings at the band edges", "method": {"name": "r²SCAN with spin–orbit coupling", "program": "dft", "known_error": "In our tests on 11 semiconductors with no atom heavier than tellurium, r²SCAN's split-off energies were typically 5% under the measured ones (in Carrier and Wei, arXiv:cond-mat/0403409), while its gaps are usually too narrow, and its spin splittings have had only one test against measurement (Sakano et al., arXiv:1205.3005)."}, "notes": ["The bands, and so the gap, were made self-consistent with spin–orbit coupling, with no atom moved.", "The crystal has an inversion, which with time reversal keeps every level twofold, so no band's spins are split.", "Coordinates of k are in the reciprocal axes of the conventional cell.", "The remaining notes are on the crystal's structure and ground state.", "In a crystal of molecules, the gap in r²SCAN+rVV10 was typically 35 to 45% narrower than by G₀W₀ in our tests."], "structure": {"cell": {"a": 7.626, "b": 8.921, "c": 11.355, "alpha": 75.5, "beta": 79.59, "gamma": 90.02}, "sites": [["C", "2i", 0.0226, 0.3221, 0.145], ["C", "2i", 0.0487, 0.1672, 0.1468], ["C", "2i", 0.0973, 0.9393, 0.8021], ["C", "2i", 0.1469, 0.6371, 0.8115], ["C", "2i", 0.195, 0.6983, 0.3894], ["C", "2i", 0.2239, 0.1171, 0.0905], ["C", "2i", 0.2431, 0.5571, 0.4555], ["C", "2i", 0.2656, 0.8857, 0.7642], ["C", "2i", 0.2851, 0.6443, 0.2019], ["C", "2i", 0.3052, 0.6988, 0.0645], ["C", "2i", 0.3171, 0.4533, 0.3898], ["C", "2i", 0.3416, 0.4996, 0.2599], ["C", "2i", 0.3672, 0.2973, 0.4557], ["C", "2i", 0.4273, 0.9926, 0.7148], ["H", "2i", 0.0355, 0.8701, 0.2147], ["H", "2i", 0.1322, 0.4074, 0.1083], ["H", "2i", 0.1743, 0.7065, 0.0374], ["H", "2i", 0.2094, 0.0815, 0.0069], ["H", "2i", 0.2223, 0.5274, 0.5556], ["H", "2i", 0.2698, 0.0175, 0.1531], ["H", "2i", 0.3242, 0.2121, 0.0651], ["H", "2i", 0.3116, 0.2067, 0.4217], ["H", "2i", 0.3167, 0.2753, 0.5549], ["H", "2i", 0.3691, 0.8152, 0.032], ["H", "2i", 0.3844, 0.6213, 0.0185], ["H", "2i", 0.4405, 0.0394, 0.6148], ["H", "2i", 0.4206, 0.0909, 0.7562], ["H", "2i", 0.4533, 0.0701, 0.269], ["H", "2i", 0.5121, 0.2875, 0.4404], ["H", "2i", 0.5132, 0.3463, 0.2211], ["O", "2i", 0.0856, 0.0927, 0.7932], ["O", "2i", 0.4123, 0.406, 0.1889], ["N", "2i", 0.2102, 0.7412, 0.2684], ["N", "2i", 0.2872, 0.7347, 0.7706], ["Br", "2i", 0.1055, 0.846, 0.479], ["Br", "2i", 0.1861, 0.4254, 0.8114]], "relaxed_in": "r²SCAN+rVV10", "starting_structure": "a measured one from the Crystallography Open Database"}, "values": {"r²SCAN_gap_without_the_coupling_eV": 3.53, "r²SCAN_gap_with_the_coupling_eV": 3.53, "valence_top_at": "zone-boundary point k = (0, 0.5, 0)", "conduction_bottom_at": "Γ", "valence_spin_splitting_meV": 0, "valence_spin_splitting_coefficient_α_eV_Å": 0, "conduction_spin_splitting_meV": 0, "conduction_spin_splitting_coefficient_α_eV_Å": 0}, "ground_state": {"method": "r²SCAN+rVV10", "program": "dft", "energy_above_hull_meV_per_atom": 240, "magnetic_order": "none"}, "notes_on_the_results": {"notes": ["Without the coupling, neither edge is a threefold level that lies clear of the other bands, so no split-off energy is given.", "The remaining notes are on the crystal's structure and ground state.", "Its volume ends 6% smaller than in the measured structure from which it began. The calculation leaves out thermal and zero-point expansion."]}, "run_times": {"this_property": ["r²SCAN single point, 2 runs (72 atoms): 14 s (60 k-points) and 18 s (18 k-points) on 16 vCPUs.", "r²SCAN single point with band energies, 3 runs (72 atoms, 18 k-points): from 20 s (bands at 15 k-points) to 75 s (bands at 79 k-points) on 16 vCPUs (Intel Xeon), summing to 2.0 min.", "r²SCAN+SOC single point with band energies (72 atoms, 18 k-points, with a search for the band edges over many further k-points): 37 s on 16 vCPUs (Intel Xeon).", "Together these used 51 vCPU-minutes."]}}